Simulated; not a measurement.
{"formula": "KTlNpCl6", "space_group": "P-31c", "property": "orbital make-up of the electronic states", "method": {"name": "r²SCAN+U (U = 1 eV on Np), with Löwdin's projections of the states", "program": "dft", "known_error": "We haven't tested it with a U on an f shell, and without a U another choice of orbitals often changes a share by 10 to 60% of itself, and typically moves a centre by 0.1 eV, or by 0.3 for an early metal's d and 0.7 for a metal's p."}, "notes": ["The DFT code projects the states on free atoms' orbitals, made orthogonal by Löwdin's method, and our own script averages over energy, so counts and shares are approximate.", "A shell's centre is the mean energy of the middle 80% of its filled states, over all its element's atoms, and its marks are the means around their 10% and 90% points. Its count includes its share of the bonds, so a formally empty shell has one too.", "Energies are from the valence-band top, and states are counted down to −12 eV, or −17 for K 3p, Tl 6s, Tl 6p, Np 6d and Cl 3p. A shell may have gaps between its marks, so its centre is a mean and needn't be a level. Weight in a distant band can pull a mark far out, and the centre too.", "The U lowers the filled states of the shell that it acts on and raises the empty ones, so these figures depend on its size.", "In reality the 5f states of Np are much changed by spin–orbit coupling and by correlation, which are left out, so their figures are only a rough guide.", "The shares of the highest filled and the lowest empty state are means over any states that are degenerate with them. Those within 0.3 eV can differ, since a flatter band nearby can outweigh that state.", "The rest of the states lies in shells that aren't named, such as most elements' outer s, or in no orbital, as between the atoms. Most metals' empty p shells aren't projected on, so their neighbours' counts and shares take in part of that weight.", "The d shell of Np is wide enough to take in part of the neighbours' states, so its weight in the filled states can be too high.", "These states are calculated without spin–orbit coupling, which would split Tl 6p.", "The remaining notes are on the crystal's structure and ground state.", "The ground state's moments on neptunium are the spins alone, without the orbital moments that spin–orbit coupling brings. The real moments on neptunium, and their order, may be quite different, or they may vanish.", "With spin–orbit coupling a gap in r²SCAN+U is usually too narrow, so it needn't be nearer the real one than the gap without.", "r²SCAN+U can choose the wrong magnetic order, or give one to a crystal that really has none."], "caution": "The crystal's structure or ground state is in some doubt; see the notes after the results.", "structure": {"cell": {"a": 7.678, "c": 12.342}, "sites": [["K", "2c", "1/3", "2/3", 0.25], ["Tl", "2b", 0, 0, 0], ["Np", "2d", "2/3", "1/3", 0.25], ["Cl", "12i", 0.0506, 0.3873, 0.6295]], "relaxed_in": "r²SCAN+U (U = 1 eV on Np)", "starting_structure": "a calculated one from the Alexandria database"}, "values": {"filled_shells": {"K 3p": {"electrons_per_atom": 6.0, "centre_eV": -11.64, "lower_mark_eV": -11.7, "upper_mark_eV": -11.6}, "Tl 6s": {"electrons_per_atom": 2.0, "centre_eV": -2.83, "lower_mark_eV": -4.0, "upper_mark_eV": -0.4}, "Tl 6p": {"electrons_per_atom": 0.6, "centre_eV": null, "lower_mark_eV": null, "upper_mark_eV": -1.3}, "Np 6d": {"electrons_per_atom": 2.1, "centre_eV": null, "lower_mark_eV": null, "upper_mark_eV": -1.8}, "Np 5f": {"electrons_per_atom": 3.8, "centre_eV": -0.87, "lower_mark_eV": -1.8, "upper_mark_eV": -0.1}, "Cl 3p": {"electrons_per_atom": 5.4, "centre_eV": -1.61, "lower_mark_eV": -2.6, "upper_mark_eV": -0.7}}, "shares_within_0.3_eV_of_the_valence_band_top_percent": {"Np 5f": 54, "Cl 3p": 41, "Tl 6s": 4, "the rest": 1}, "shares_within_0.3_eV_of_the_conduction_band_bottom_percent": {"Np 5f": 84, "Cl 3p": 13, "Tl 6p": 1, "the rest": 2}, "shares_of_the_highest_filled_state_percent": {"Cl 3p": 43, "Np 5f": 42, "Tl 6s": 10, "the rest": 4}, "shares_of_the_lowest_empty_state_percent": {"Np 5f": 86, "Cl 3p": 10, "Tl 6p": 2, "the rest": 2}, "other_spins_edge_below_the_valence_band_top_eV": 0.07, "other_spins_edge_above_the_conduction_band_bottom_eV": 0.69, "top_and_bottom_have_opposite_spins": false}, "ground_state": {"method": "r²SCAN+U", "program": "dft", "energy_above_hull_meV_per_atom": 21, "magnetic_order": "ferromagnetic", "kind_of_order_is_decided_in_this_method": false}, "notes_on_the_results": {"notes": ["Part of Tl 6p lies far down, among the s bands, which pull its lower mark down to −13.7 eV, and can pull its centre too, which comes out at −4.26 eV, so neither is given as a value.", "Part of Np 6d lies far down, among the s bands, which pull its lower mark down to −13.9 eV, and can pull its centre too, which comes out at −4.42 eV, so neither is given as a value.", "The highest energy at which K 3p holds most of the states is −11.62 eV, and the next band begins 2.15 eV above that.", "The remaining notes are on the crystal's structure and ground state.", "The magnetic order is undecided, since the lowest states are too close to rank with confidence. The spins lie 7.6 Å or more apart and hardly couple, so they would be paramagnetic at all but the lowest temperatures.", "The electrons with a U may settle in several states, and this is the lowest that a search found in this cell."]}, "run_times": {"this_property": ["r²SCAN+U single point with density of states (18 atoms, 48 k-points, 405-point k-mesh for the density of states, spin-polarised): 93 s on 16 vCPUs (Intel Xeon)."]}}